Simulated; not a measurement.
{"formula": "C2H12N6O8S2Zn", "space_group": "I-42d", "property": "Pockels effect", "method": {"name": "r²SCAN perturbation theory for χ⁽²⁾, the Raman tensors and the Born charges, and r²SCAN+rVV10 finite displacements for the vibrations at Γ, in a clamped cell at 0 K and at low optical frequency", "program": "The DFT code, with our own scripts for combining those by Veithen, Gonze and Ghosez's formula", "known_error": "In our tests of χ⁽²⁾, from which the electrons' part follows, on 17 crystals with gaps over 1.5 eV in r²SCAN, a main entry was typically 15% from the one measured with infrared light and at worst 3 times it, in NaNO₂, and small entries were far rougher."}, "notes": ["The electrons' response keeps r²SCAN's own gap, which is about 5.5 eV on its k-mesh, though a mesh can miss the band edges. The electrons' part of r doesn't rest on the vibrations, and is given for its own best directions.", "The groups that contain hydrogen are held in one orientation here. In a real crystal such groups often turn or are disordered, which can average their share of the effect away.", "r²SCAN can make the gap of an oxide of Zn far too narrow and the electrons' response too large, as in our tests it made ZnO's d₃₃ three times what Zu et al. (arXiv:2304.14532) measured.", "The remaining notes are on the crystal's structure and ground state.", "The gap in r²SCAN+rVV10 is typically 20 to 30% too narrow, by our tests."], "values": {"largest_r_pm_per_V": null, "largest_n3r_pm_per_V": null, "largest_n3r_over_the_permittivity_along_the_field_pm_per_V": null, "largest_electrons_part_pm_per_V": 0.66, "refractive_indices_for_light_polarised": {"across c": 1.533, "along c": 1.537}}, "structure": {"cell": {"a": 9.433, "c": 14.039}, "sites": [["Zn", "4a", 0, 0, 0], ["C", "8d", 0.4871, 0.25, 0.125], ["O", "16e", 0.076, 0.6671, 0.1883], ["O", "16e", 0.1101, 0.1525, 0.1808], ["N", "8d", 0.628, 0.25, 0.125], ["N", "16e", 0.0829, 0.1781, 0.6916], ["H", "16e", 0.0285, 0.1356, 0.7467], ["H", "16e", 0.1897, 0.1802, 0.6937], ["H", "16e", 0.1821, 0.696, 0.5748], ["S", "8d", 0.0226, 0.25, 0.125]], "relaxed_in": "r²SCAN+rVV10", "starting_structure": "a calculated one from the Materials Project"}, "ground_state": {"method": "r²SCAN+rVV10", "program": "dft", "energy_above_hull_meV_per_atom": 42, "magnetic_order": "none"}, "notes_on_the_results": {"notes": ["No r is given. A vibration at Γ is imaginary, at 69i cm⁻¹, so in r²SCAN+rVV10 the crystal would distort, unless zero-point motion or heat holds it. The ions' response is given only at a minimum. That vibration's kinetic energy is 46% O, 30% N and 18% H. Moving the atoms along the vibration at 69i cm⁻¹ would lower the space group to I-4."]}, "run_times": {"this_property": ["r²SCAN DFPT Raman tensors and χ⁽²⁾ with their ground state (62 atoms, 2×2×2 k-mesh, further k-points of its own for the field's response): 2.4 min on 16 vCPUs (Intel Xeon).", "r²SCAN+rVV10 finite-difference Γ-point phonons with their ground state (62 atoms, 16 k-points): 11 min on 16 vCPUs (Intel Xeon).", "r²SCAN DFPT permittivity and Born charges with their ground state (62 atoms, 16 k-points, further k-points of its own for the field's response): 35 s on 16 vCPUs (Intel Xeon).", "Together these used 3.6 vCPU-hours."]}}